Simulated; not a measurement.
{"formula": "PrAuGe", "space_group": "P6_3mc", "property": "Bader charges", "method": {"name": "r²SCAN, with Bader's analysis of the density", "program": "our DFT code", "known_error": "In our tests on ten compounds of lanthanides with 4f in the core, our DFT code's charge on the lanthanide was 0.03 to 0.08 e higher than VASP's, and no other element's differed by more."}, "notes": ["A Bader charge is not an oxidation state: in a salt it's usually smaller, and in an alloy it also counts how the atoms share the space.", "Our own script averages the atoms' charges, and gives any maximum of the density on a bond between two like atoms of a non-metal or metalloid to those atoms.", "Electrons between the atoms, as in an electride, count as an atom's unless the density has a maximum there.", "The values leave out spin–orbit coupling.", "The remaining notes are on the crystal's structure and ground state.", "Pr is calculated as trivalent, with its 4f electrons held in the core, so their moment and levels are left out. Its PAW file is pslibrary's, regenerated with an added f projector that was set by agreement with VASP.", "The ground state's values with spin–orbit coupling are our DFT code's without it, plus the changes that VASP finds in r²SCAN, since our DFT code can't add it with our PAW files that hold 4f electrons in the core."], "structure": {"cell": {"a": 4.449, "c": 8.122}, "sites": [["Pr", "2a", 0, 0, 0], ["Au", "2b", "1/3", "2/3", 0.2361], ["Ge", "2b", "1/3", "2/3", 0.7729]], "relaxed_in": "r²SCAN", "starting_structure": "a calculated one from the Materials Project"}, "values": {"mean_charges_e": {"Pr": 1.67, "Au": -1.12, "Ge": -0.56}, "mean_basin_volumes_Å3": {"Pr": 20.7, "Au": 26.4, "Ge": 22.5}}, "ground_state": {"method": "r²SCAN", "program": "our DFT code", "energy_above_hull_meV_per_atom": 0, "magnetic_order_without_4f_moments": "none"}, "run_times": {"this_property": ["Our DFT code, r²SCAN single point with Bader charges (6 atoms, 726 k-points): 19 s on 4 vCPUs (AMD EPYC)."]}}